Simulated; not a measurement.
{"material": "amorphous Ge₂₄Se₄₀Te₃₆", "family": "selector and phase-change alloys", "design": {"base": "Ge", "second": "Te", "second_percent": 36, "third": "Se", "third_percent": 40, "fourth": null, "fourth_percent": 0}, "nominal_atomic_percent": {"Ge": 24.0, "Se": 40.0, "Te": 36.0}, "method": "One cell of this glass, which learned potentials quenched from the melt and DFT then relaxed. One cell's values scatter about the glass's. The melts were cooled under a load, which was chosen to bring six trial glasses near their measured densities. So fast a quench leaves more disorder than a real glass has, and the composition may really crystallise or unmix. VASP then calculated the cells in r²SCAN+rVV10 at one k-point, without spin. A cell counts as relaxed if no force is over 0.15 eV/Å. A learned potential proposes how the ions follow a strain or a field, and directions in which it slides are pinned. That can leave one cell's modulus a fifth too high. The moduli are Voigt's averages, an upper bound. Neighbours are counted within 0.4 Å of the sum of their covalent radii but not across four-membered rings, and their means are over the atoms. The mean bond length averages each kind of bond's median. The formation energy is from the elements' crystals and molecules, whose runs had their own cutoff and k-meshes, with no correction. The electrons' responses are plain r²SCAN's. The spectrum is of independent electrons on a finer mesh, with the empty bands raised by HSE06's shift. Tauc's line is fitted where α is 100,000 to 400,000 per cm. The index is at 1550 nm, from that spectrum alone. The index leaves out the defects' absorption, below the Tauc gap or under 0.25 eV in r²SCAN. A nearly gapless cell's index can be a fifth from the others'.", "check_against_measurements": {"summary": "Against measurements on chalcogenide films and glasses, this method's mean error, and its root-mean-square error in a change, were: density 3% low and 4% (32 cases, and 1 with no value); Young's modulus 14% low and 20% (32 cases); index 7% high and 11% (18 cases); dielectric constant κ 4% high and 24% (8 cases, and 2 with no value); Tauc gap 22% low and 29% (27 cases). Over amorphous materials of all sorts, they were 1% high and 2% for 50 bond lengths, and 1% high and 13% for 53 coordination numbers. Between like materials the Tauc gap did no better than predicting no change. There were too few cases to judge dielectric constant κ. No formation energy or thermal conductivity was compared.", "properties": {"density": {"bar": "met", "least_change_taken_as_resolved": "10%"}, "Young's modulus": {"bar": "missed, with an error in a change of 20%, against a bar of 13% and 44% for predicting no change", "least_change_taken_as_resolved": "22%"}, "refractive index": {"bar": "missed, with an error in a change of 11%, against a bar of 3.5% and 22% for predicting no change", "least_change_taken_as_resolved": "13%"}, "mean bond length": {"bar": "missed, with an error in a change of 2.7% among films, against a bar of 2% and 22% for predicting no change", "least_change_taken_as_resolved": "4%"}, "mean coordination number": {"bar": "missed, with an error in a change of 13% (15% among films), against a bar of 10% and 69% for predicting no change", "least_change_taken_as_resolved": "17%"}}, "failed": {"Tauc gap, between like materials": "an error in a change of 29%, against a bar of 9% and 24% for predicting no change"}}, "atoms_in_the_cell": {"Ge": 24, "Se": 40, "Te": 36}, "density_g_per_cm3": 4.642, "youngs_modulus_gpa": 12.853, "mean_coordination": 2.48, "mean_bond_length_angstrom": 2.509, "formation_energy_ev_per_atom": -0.068, "static_dielectric_constant": 10.501, "refractive_index": 2.936, "tauc_gap_ev": 1.108, "bulk_modulus_gpa": 11.92, "shear_modulus_gpa": 4.868, "electronic_dielectric_constant": 7.927, "hse06_gap_between_levels_at_gamma_ev": 1.13, "failures": [], "structure_from_the_learned_potential": {"cubic_cell_side_angstrom": 14.881, "positions_angstrom": {"Ge": [[6.46, 4.971, 2.567], [9.723, 3.828, 1.711], [10.561, 0.888, 14.242], [4.145, 3.837, 0.063], [14.746, 4.866, 12.121], [8.349, 13.783, 1.328], [3.914, 8.838, 7.441], [2.187, 6.722, 14.587], [2.394, 5.05, 6.727], [0.164, 3.351, 8.985], [12.154, 1.684, 7.431], [11.865, 10.228, 7.214], [8.908, 7.552, 2.321], [10.478, 9.314, 4.166], [14.385, 11.204, 8.6], [2.234, 3.033, 11.993], [2.868, 5.815, 2.934], [3.56, 11.386, 5.194], [1.343, 13.541, 3.624], [9.565, 0.488, 9.394], [5.833, 13.383, 2.983], [9.391, 6.65, 13.497], [11.225, 12.244, 0.211], [13.221, 10.87, 2.217]], "Se": [[12.763, 8.967, 3.581], [0.473, 9.3, 9.667], [2.568, 9.247, 5.547], [6.11, 14.253, 0.767], [4.099, 2.186, 13.178], [11.576, 12.628, 2.567], [4.837, 5.427, 4.196], [0.67, 5.521, 8.259], [6.038, 3.044, 1.232], [0.225, 2.798, 13.244], [6.801, 7.045, 1.416], [12.611, 10.374, 14.797], [13.262, 4.196, 10.359], [12.075, 11.467, 9.233], [2.03, 13.078, 5.841], [8.934, 12.169, 14.571], [9.626, 7.118, 4.549], [2.117, 5.35, 11.529], [0.669, 13.23, 9.056], [11.275, 3.89, 7.101], [9.14, 9.892, 2.309], [10.118, 10.976, 5.814], [6.151, 9.4, 6.831], [8.415, 8.856, 13.369], [14.481, 1.954, 7.126], [1.875, 1.934, 9.928], [8.876, 13.943, 11.183], [14.009, 10.643, 6.317], [12.035, 13.967, 13.611], [11.895, 0.832, 9.647], [8.115, 13.023, 3.56], [2.256, 3.955, 1.515], [4.521, 5.961, 14.07], [8.461, 9.817, 9.347], [4.919, 0.124, 4.402], [11.641, 7.901, 7.746], [14.355, 0.102, 3.796], [2.667, 7.87, 1.843], [8.337, 4.243, 3.752], [9.893, 0.693, 1.636]], "Te": [[1.212, 0.18, 14.799], [4.975, 7.658, 10.661], [5.834, 11.739, 9.985], [8.726, 3.6, 7.179], [13.458, 3.476, 1.08], [4.971, 9.128, 13.291], [4.537, 6.312, 7.765], [1.026, 5.888, 4.717], [12.612, 8.133, 11.779], [8.344, 0.935, 12.792], [2.218, 9.095, 13.254], [11.678, 3.195, 13.866], [3.17, 2.628, 6.41], [8.986, 14.292, 7.103], [5.384, 2.858, 8.185], [10.772, 6.45, 0.847], [11.866, 3.578, 3.315], [9.124, 7.726, 7.952], [5.698, 0.144, 8.082], [10.757, 6.214, 11.347], [7.143, 5.855, 10.712], [11.424, 14.665, 5.819], [14.077, 6.801, 13.723], [7.587, 4.796, 13.209], [0.954, 11.284, 2.315], [8.428, 2.838, 9.813], [2.95, 10.111, 9.587], [13.725, 14.515, 1.343], [1.189, 12.722, 13.282], [5.757, 11.913, 6.564], [14.363, 13.608, 11.271], [4.425, 14.113, 10.392], [3.122, 0.287, 2.532], [5.717, 11.736, 12.807], [4.435, 11.198, 2.762], [9.732, 10.041, 11.502]]}}, "structure_relaxed_by_dft": {"cubic_cell_side_angstrom": 15.032, "positions_angstrom": {"Ge": [[6.544, 5.026, 2.617], [9.813, 3.945, 1.746], [10.758, 0.943, 14.346], [4.232, 3.832, 0.158], [14.96, 4.823, 12.392], [8.516, 13.977, 1.372], [3.886, 8.874, 7.511], [2.104, 6.593, 14.801], [2.37, 5.023, 6.906], [0.217, 3.283, 9.247], [12.263, 1.825, 7.665], [11.997, 10.426, 7.132], [8.972, 7.64, 2.356], [10.528, 9.51, 4.126], [14.5, 11.409, 8.515], [2.314, 3.01, 12.246], [2.911, 5.766, 3.026], [3.675, 11.375, 5.159], [1.386, 13.502, 3.494], [9.508, 0.62, 9.533], [5.974, 13.472, 3.018], [9.46, 6.819, 13.662], [11.358, 12.446, 0.115], [13.311, 10.999, 2.127]], "Se": [[12.82, 9.134, 3.521], [0.439, 9.481, 9.572], [2.693, 9.217, 5.496], [6.25, 14.411, 0.823], [4.228, 2.206, 13.393], [11.786, 12.841, 2.445], [4.922, 5.458, 4.265], [0.608, 5.456, 8.424], [6.194, 3.095, 1.268], [0.345, 2.779, 13.571], [6.857, 7.108, 1.453], [12.712, 10.545, 14.843], [13.479, 4.001, 10.679], [12.207, 11.607, 9.194], [2.087, 13.064, 5.722], [9.043, 12.411, 14.708], [9.711, 7.31, 4.594], [2.171, 5.317, 11.73], [0.65, 13.412, 9.007], [11.536, 4.096, 7.425], [9.184, 9.997, 2.246], [10.209, 11.185, 5.778], [6.169, 9.432, 7.042], [8.394, 8.98, 13.572], [14.63, 1.842, 7.442], [2.039, 1.943, 10.137], [8.781, 14.239, 11.322], [14.141, 10.84, 6.216], [12.14, 14.133, 13.61], [11.843, 0.925, 9.829], [8.284, 13.2, 3.6], [2.38, 3.823, 1.681], [4.526, 5.991, 14.397], [8.702, 10.101, 9.612], [4.896, 0.045, 4.351], [11.773, 8.101, 7.717], [14.652, 0.031, 3.549], [2.554, 7.787, 1.911], [8.441, 4.388, 3.819], [10.114, 0.696, 1.61]], "Te": [[1.489, 14.962, 14.672], [4.85, 7.651, 10.873], [5.728, 12.002, 10.423], [9.021, 3.699, 7.287], [13.631, 3.606, 1.254], [4.785, 9.117, 13.427], [4.451, 6.354, 7.946], [1.063, 5.798, 4.836], [12.912, 7.991, 11.505], [8.488, 1.085, 12.982], [1.997, 8.882, 13.316], [11.889, 3.305, 14.18], [3.173, 2.607, 6.572], [8.977, 14.589, 7.222], [5.547, 2.815, 8.17], [10.838, 6.536, 0.856], [11.888, 3.773, 3.398], [9.28, 8.036, 8.156], [5.78, 0.096, 8.204], [10.833, 6.181, 11.559], [7.305, 6.418, 10.86], [11.399, 0.115, 5.924], [14.14, 6.931, 13.716], [7.654, 4.976, 13.202], [0.899, 11.259, 2.21], [8.467, 3.01, 9.903], [2.879, 10.253, 9.564], [14.094, 14.668, 1.067], [1.21, 12.618, 13.186], [5.731, 11.91, 6.731], [14.537, 13.676, 11.249], [4.155, 14.272, 10.331], [3.219, 0.016, 2.353], [5.598, 11.773, 13.192], [4.641, 11.222, 2.755], [9.834, 10.193, 11.859]]}}, "run_times": ["melt and quench on a learned NEP in LAMMPS, and an anneal on PET-MAD-S 1.6, 6 runs (100 atoms): 636 to 669 s each on 4 vCPUs (Intel Xeon).", "r²SCAN+rVV10 relaxation in VASP, 6 runs (100 atoms): 751 to 2,996 s each on 16 vCPUs (AMD EPYC).", "r²SCAN response to a field in VASP, with no result: 7,759 s on 16 vCPUs (AMD EPYC).", "r²SCAN+rVV10 elastic constants in VASP, 6 runs (100 atoms): 822 to 1,552 s each on 16 vCPUs (AMD EPYC, Intel Xeon).", "HSE06 levels in VASP, 4 runs (100 atoms): 245 to 298 s each on 16 vCPUs (AMD EPYC).", "r²SCAN optical spectrum in VASP, 4 runs (100 atoms): 511 to 913 s each on 16 vCPUs (AMD EPYC, Intel Xeon).", "r²SCAN response to a field in VASP, 3 runs (100 atoms): 1,393 to 4,172 s each on 16 vCPUs (AMD EPYC, Intel Xeon).", "r²SCAN+rVV10 force constants in VASP, 3 runs (100 atoms): 620 to 1,204 s each on 16 vCPUs (AMD EPYC, Intel Xeon)."]}